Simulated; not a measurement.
{"formula": "Ge2As2Se5", "space_group": "P-3m1", "property": "Seebeck coefficient against doping and temperature", "of": {"carriers": "holes"}, "method": {"name": "Boltzmann equation at a constant relaxation time, on HSE06's bands with spin–orbit coupling, as our own script fitted them to its levels and r²SCAN's", "program": "The DFT code and BoltzTraP2 26.3.1", "known_error": "In our tests on 16 doped crystals with gaps under 1 eV in r²SCAN, it missed 66 measured coefficients by 20 μV/K in the median, and nine in ten by under 70. Our checks add no k-points between the lines that a note describes, so a value can occasionally be off by several times what they show, above all where many bands cross near an edge, as in a supercell."}, "notes": ["Each mass is that of one parabolic band with as many holes and the same conductivity or Seebeck coefficient. Those are of the holes alone, and count the undoped crystal's own among them.", "The values without an axis are for grains of all orientations side by side.", "While one sign of carrier conducts, the coefficient depends on how the relaxation time changes with energy, and not on its length. The second set of values has scattering in proportion to the density of states, which in doped crystals missed measurements by more, nearly always falling short, and sometimes had the wrong sign.", "Doping only moves the Fermi level in the static crystal's bands, which is crude at 10²¹ per cm³. Phonon drag and polarons are left out, and whether the crystal can be so doped or so heated isn't calculated."], "caution": "Some of these results are doubtful; see the notes after them.", "structure": {"cell": {"a": 3.849, "c": 15.819}, "sites": [["Ge", "2d", "1/3", "2/3", 0.1059], ["As", "2c", 0, 0, 0.3195], ["Se", "1a", 0, 0, 0], ["Se", "2d", "1/3", "2/3", 0.408], ["Se", "2d", "1/3", "2/3", 0.7919]], "relaxed_in": "r²SCAN+rVV10", "starting_structure": "a calculated one from the Alexandria database"}, "values": {"net_doping_per_cm3": [1e+18, 1e+19, 1e+20, 1e+21], "seebeck_coefficient_microvolt_per_K": {"300 K": [510, 313, 128, 56], "600 K": [585, 417, 231, 99], "900 K": [93, 415, 293, 128]}, "seebeck_coefficient_with_scattering_by_density_of_states_microvolt_per_K": {"300 K": [482, 286, 105, 11], "600 K": [519, 357, 164, 28], "900 K": [-34, 318, 213, 56]}, "seebeck_coefficient_by_axis_microvolt_per_K": {"a": {"300 K": [506, 309, 120, 53], "600 K": [568, 401, 213, 94], "900 K": [54, 394, 278, 125]}, "c": {"300 K": [569, 377, 242, 64], "600 K": [707, 529, 331, 109], "900 K": [314, 508, 348, 136]}}, "conductivity_over_relaxation_time_1e18_per_ohm_m_s": {"300 K": [0.084, 0.83, 7.0, 55], "600 K": [0.068, 0.65, 6.2, 50], "900 K": [0.29, 0.62, 5.4, 44]}, "conductivity_over_relaxation_time_by_axis_1e18_per_ohm_m_s": {"a": {"300 K": [0.12, 1.2, 9.9, 57], "600 K": [0.09, 0.86, 7.9, 53], "900 K": [0.37, 0.76, 6.4, 48]}, "c": {"300 K": [0.013, 0.13, 1.4, 51], "600 K": [0.025, 0.25, 2.8, 44], "900 K": [0.13, 0.35, 3.3, 37]}}, "undoped_seebeck_coefficient_microvolt_per_K": {"300 K": -75, "600 K": 7, "900 K": -7}, "undoped_seebeck_coefficient_with_scattering_by_density_of_states_microvolt_per_K": {"300 K": -258, "600 K": -107, "900 K": -119}, "undoped_seebeck_coefficient_by_axis_microvolt_per_K": {"a": {"300 K": -62, "600 K": -21, "900 K": -44}, "c": {"300 K": -265, "600 K": 263, "900 K": 221}}, "undoped_conductivity_over_relaxation_time_1e18_per_ohm_m_s": {"300 K": 9.9e-06, "600 K": 0.018, "900 K": 0.29}, "undoped_conductivity_over_relaxation_time_by_axis_1e18_per_ohm_m_s": {"a": {"300 K": 1.4e-05, "600 K": 0.025, "900 K": 0.37}, "c": {"300 K": 1.9e-06, "600 K": 0.0054, "900 K": 0.12}}, "undoped_carriers_of_each_sign_per_cm3": {"300 K": 55000000000000.0, "600 K": 1.4e+17, "900 K": 2.5e+18}, "fermi_level_below_the_valence_band_top_eV": {"300 K": [-0.1, -0.04, 0.04, 0.22], "600 K": [-0.25, -0.13, 0.0, 0.2], "900 K": [-0.35, -0.25, -0.07, 0.17]}, "conductivity_mass_in_electron_masses": {"300 K": [0.33, 0.34, 0.4, 0.51], "600 K": [0.43, 0.43, 0.46, 0.56], "900 K": [0.51, 0.51, 0.52, 0.63]}, "seebeck_mass_in_electron_masses": {"300 K": [1.1, 1.1, 1.1, 1.9], "600 K": [1.3, 1.3, 1.3, 1.8], "900 K": [1.5, 1.5, 1.5, 1.6]}, "highest_power_factor_over_relaxation_time_1e10_W_per_m_K2_s": {"300 K": 19, "600 K": 51, "900 K": 76}, "doping_at_that_power_factor_per_cm3": {"300 K": 6e+20, "600 K": 7e+20, "900 K": 7e+20}, "seebeck_coefficient_at_that_power_factor_microvolt_per_K": {"300 K": 72, "600 K": 119, "900 K": 154}, "with_a_coefficient_of_at_least_100_microvolt_per_K": {"highest_power_factor_over_relaxation_time_1e10_W_per_m_K2_s": {"300 K": 12}, "doping_at_that_power_factor_per_cm3": {"300 K": 5e+19}, "seebeck_coefficient_at_that_power_factor_microvolt_per_K": {"300 K": 173}}, "gap_of_these_bands_eV": 0.7}, "ground_state": {"method": "r²SCAN+rVV10", "program": "dft", "energy_above_hull_meV_per_atom": 98, "magnetic_order": "none"}, "notes_on_the_results": {"notes": ["The bands are r²SCAN's, corrected by a fit to HSE06's own levels at 49 k-points. Near the edges the fit misses a point that is left out of it by about 6 meV, on average.", "The bands have a gap of 0.70 eV, against a gap of 0.53 eV in r²SCAN with spin–orbit coupling.", "The sums count the calculated bands' states within 1.2 eV of the band edges, with BoltzTraP2's limit on the Fermi function's argument (fd._FD_XMAX) set to 60. For the second set, our script finds the mean squared velocity at each energy in bins of 0.005 meV, on up to eight randomly shifted k-meshes.", "BoltzTraP2 interpolated the bands from 3,175 k-points that symmetry leaves distinct, and misses further points near the edges by about 1 meV. The crystal's lattice planes lie up to 15.8 Å apart, so each k-point near a band edge was put on a line of 16 across the zone, at right angles to those planes. As a check, the sums were repeated with lines of half as many, and with a Fourier series that is smoother from one line to the next, each time with other random shifts. That changes the given tables of Seebeck coefficients and conductivities by 2% or less, with a coefficient's size taken as at least 86 μV/K and at most 500.", "The undoped crystal's own electrons and holes change the coefficient by 10 μV/K or more up to 10¹⁸ per cm³ at 600 K and up to 10¹⁹ at 900 K, and the second set's often at heavier doping and lower temperature too. Those values hang on the gap, and on giving electrons and holes the same relaxation time.", "The undoped values hang on the gap, and the coefficient above all on the assumption that electrons and holes have the same relaxation time. At 600 K the two sets disagree even in its sign, so the bands alone don't settle it. At 300 K they hold only for a perfect crystal, since a real one's defects can outnumber so few carriers.", "The highest power factor is sought among the dopings of 10¹⁷ to 10²¹ per cm³ that give the coefficient the carriers' own sign, and leave the Fermi level within 0.5 eV of the gap. At 300 K its coefficient is under 100 μV/K in size, so the carriers' own conduction of heat would leave a poor thermoelectric.", "The remaining notes are on the crystal's structure and ground state.", "At its size, the gap in r²SCAN+rVV10 is typically 20 to 40% too narrow, by our tests, and can be under half the real one."]}, "run_times": {"this_property": ["r²SCAN single point, 2 runs (9 atoms): 6 s (72 k-points) and 9 s (225 k-points) on 4 vCPUs (AMD EPYC).", "r²SCAN single point with band energies, 4 runs (9 atoms, 144 k-points): from 9 s (bands at 30 k-points) to 15 s (bands at 97 k-points) on 4 vCPUs (AMD EPYC), summing to 47 s.", "r²SCAN+SOC single point with band energies, 11 runs (9 atoms, 144 k-points): from 8 s (bands at 4 k-points) to 26 s (bands at 86 k-points) on 16 vCPUs (AMD EPYC), summing to 3.4 min.", "Gaussian-process model of a hybrid's correction to the bands, 4 runs: 3 to 5 s each on 4 vCPUs (AMD EPYC), summing to 15 s.", "HSE06+SOC single point with band energies, 4 runs (9 atoms, 36 k-points, light settings): from 1.7 min (bands at 9 k-points) to 2.5 min (bands at 12 k-points) on 16 vCPUs (AMD EPYC), summing to 8.2 min.", "r²SCAN+SOC single point with band energies, 25 runs (9 atoms, 144 k-points): from 25 s (bands at 106 k-points) to 1.7 min (bands at 105 k-points) on 16 vCPUs (Intel Xeon), summing to 26 min.", "BoltzTraP2, band interpolation and Boltzmann transport, 3 runs (9 atoms, 10 bands): from 69 s (1,599 irreducible k-points) to 2.4 min (3,175 irreducible k-points) on 4 vCPUs (AMD EPYC), summing to 5.4 min.", "Together these used 10 vCPU-hours."]}}